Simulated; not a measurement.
{"formula": "Mg2SnGeP4", "space_group": "I-4", "property": "point defect", "of": {"defect": "Mg vacancy", "site": ["Mg", "2a", 0, 0, 0]}, "method": {"name": "r²SCAN supercell at one k-point, searched from several starting structures in PBEsol, corrected for its size, and set against HSE06's band edges", "program": "VASP 6.6.1, with our DFT code for the band edges and the permittivity, and pydefect 0.10.1 for the correction", "known_error": "This sort of defect wasn't checked systematically, but donors' levels deeper than 0.1 eV were 0.4 eV from measured ones on average, and anion vacancies' 0.6 eV; formation energies were 0.5 eV off for Schottky and Frenkel pairs, nearly all in halides, and a like calculation of neutral oxygen vacancies was 0.8 eV off."}, "notes": ["At a charge of 0 or above, the vacancy's holes can bond the anions around it in many ways. So further starting structures brought those anions together, or moved one towards the empty site. The most promising new structures, if any, were also relaxed in r²SCAN, and count where it finds them clearly lower. A still lower one isn't ruled out.", "The remaining notes are on the crystal's structure and ground state.", "The gap in r²SCAN is typically 20 to 30% too narrow, by our tests."], "caution": "Some of these results are doubtful; see the notes after them.", "structure": {"cell": {"a": 5.827, "c": 11.085}, "sites": [["Mg", "2a", 0, 0, 0], ["Mg", "2c", 0, 0.5, 0.25], ["Sn", "2b", 0, 0, 0.5], ["Ge", "2d", 0, 0.5, 0.75], ["P", "8g", 0.2329, 0.2652, 0.6309]], "relaxed_in": "r²SCAN", "starting_structure": "a calculated one from the Open Quantum Materials Database"}, "values": {"host_band_gap_eV": 2.27, "stable_charges": null, "transition_levels": [{"charges": "+2/+1", "above_valence_band_eV": 0.7, "below_conduction_band_eV": 1.58}, {"charges": "+1/0", "above_valence_band_eV": null, "below_conduction_band_eV": null}, {"charges": "0/-1", "above_valence_band_eV": null, "below_conduction_band_eV": null}, {"charges": "-1/-2", "above_valence_band_eV": 0.99, "below_conduction_band_eV": 1.28}], "formation_energy_with_fermi_level_at_valence_band_top_eV": {"+4": 1.46, "+3": 1.39, "+2": 1.37, "+1": 2.06, "0": null, "-1": 3.75, "-2": 4.74}, "formation_energy_with_fermi_level_in_mid_gap_eV": null, "growth_for_these_energies": {"favours_the_defect": "most", "chemical_potentials_from_elements_at_0_K_eV": {"Mg": -1.25}, "in_equilibrium_with": ["the phases into which the crystal would decompose, in its place", "solid Mg₃P₂ from the Materials Project", "solid MgP₄ from the Materials Project"]}, "unpaired_electrons": {"+2": 0, "+1": 1, "0": 0, "-1": 1, "-2": 0}, "capture_of_a_carrier": {"charge_before": -1, "captures": "electron", "zero_phonon_line_eV": 1.28, "relaxation_energy_eV": 0.27, "mean_phonon_energy_meV": 25, "huang_rhys_factor": 11.1, "classical_barrier_to_nonradiative_capture_eV": 0.93, "emission_peak_if_radiative_eV": 1.01, "emission_width_at_300_K_eV": 0.29}}, "ground_state": {"method": "r²SCAN", "program": "our DFT code", "energy_above_hull_meV_per_atom": 7, "magnetic_order": "none"}, "notes_on_the_results": {"notes": ["Charges from +4 to −2 were calculated, in a supercell of 48 atoms whose images lie 10.8 Å apart. There, at one mean-value k-point, away from Γ, VASP relaxed 43 defect structures with PBEsol, and then, with r²SCAN, the best at each charge that the defect held. A relaxation stops, often at its first step in the second functional, once it is predicted to gain under 4 meV more in the first or 8 meV in the second, and that gain is counted. One that runs out of steps may have up to 50 meV left. The size correction (after Kumagai and Oba) uses a static permittivity of 10.5 to 11.1 by axis. Of two sites it is on the one that is lowest at a charge of −2, by 0.01 eV in PBEsol. Its other charges were started only there, and on another site its levels may differ.", "Aligned by the mean electrostatic potential, HSE06's valence-band top lies 0.28 eV below r²SCAN's, and its conduction-band bottom 0.11 eV above r²SCAN's, whose gap is 1.89 eV with the supercell's settings. These values leave out spin–orbit coupling, which hardly changes the ground state's gap. Unless it is said below, a deep level stays put while those edges move, so its depth changes by that edge's shift.", "At a charge of −2, its 4 nearest P (at first 2.53 Å away) move about 0.2 Å inwards. At a charge of −1, with one unpaired electron and 52% of the atoms' spin on one P, its 4 nearest P (at first 2.53 Å away) move by up to 0.3 Å inwards. At a charge of +1, with one unpaired electron and 36% of the atoms' spin on one Ge, one P atom nearby moves 2.6 Å, into the empty site, and then has 3 P at 2.26 to 2.32 Å. At a charge of +2, one P atom nearby moves 2.6 Å, into the empty site, and then has 3 P at 2.26 to 2.32 Å.", "At a charge of +4 it or the atoms near it can rearrange, but the best such structure that was found misses being stable by 0.09 eV where it comes nearest: one P atom nearby moves 2.6 Å, into the empty site, and then has 3 P at 2.28 to 2.31 Å.", "These energies put the crystal 7 meV per atom above its competing phases of other formulas, which is within the functional's error, so it is taken as level with them, which narrows the chemical potentials' range or fixes them.", "At a charge of −1 the defect can capture an electron from the conduction-band bottom, which frees 1.28 eV. The atoms then move, by 2.4 amu^½ Å in mass-weighted distance, and give 0.27 eV to phonons, so the emission peaks at 1.01 eV. Of that relaxation, 0.06 eV is the correction for the cell's size, mostly for the ions' polarisation beyond it. The motion and its forces are only those within the cell. By the forces that set off that motion, the phonons' mean energy is 25 meV, and so the Huang–Rhys factor is 11. That makes the band 0.19 eV wide at half its height in the cold, and 0.29 eV at 300 K. The two states' parabolas cross 0.93 eV up, which is the classical barrier to capture without light. Any error in HSE06's gap passes into these energies. Stiff modes rule the phonons' mean energy, so the Huang–Rhys factor is a lower bound. In our tests in GaN, this method's emission peaks were 0.15 to 0.9 eV too low.", "The closed shell at a charge of 0 came out unstable beside a stable open one, from whose structure it wasn't started. So a lower form or spin of it may have been missed, and its energy and levels aren't settled. That charge may be the lowest in mid-gap, so the energy there isn't settled.", "These numbers aren't settled, and are only for information. The charges that came out stable are +2, +1, −1 and −2. With the Fermi level at the valence-band top, the formation energy came out at 3.03 eV at a charge of 0. Counted from the valence-band top, the runs put the level (+1/−1) at 0.84 eV. In mid-gap the formation energy came out at 2.47 eV.", "The size correction reaches 1.7 eV, so the energy at a charge of +4 is less sure. Its structure at a charge of 0 isn't described here, and may differ by bonds that are broken or made. At a charge of +1 and +2 it has in effect become P on Mg's site beside a vacancy of P. No barrier to that change was calculated, so a plain vacancy may persist, with other levels. Only the nearest neighbours are listed, so longer bonds may be left out."]}, "run_times": {"this_property": ["Our DFT code, r²SCAN single point (8 atoms, 4×4×4 k-mesh): 5 s on 4 vCPUs (Intel Xeon 6975P-C).", "Our DFT code, HSE06 single point with band energies (8 atoms, 4×4×4 k-mesh, bands at 2 k-points): 51 s on 16 vCPUs (AMD EPYC).", "Our DFT code, r²SCAN single point with band energies (8 atoms, 5×5×5 k-mesh, bands at 4 k-points): 8 s on 4 vCPUs (AMD EPYC).", "Our DFT code, r²SCAN DFPT Γ-point phonons, permittivity and Born charges with their ground state (8 atoms, 75 k-points, 7×7×7 k-mesh for the density and further k-points of its own for the field's response): 69 s on 4 vCPUs (AMD EPYC 9R45).", "pydefect, finite-size charge corrections, 43 runs: 2 to 4 s each on 4 vCPUs, summing to 1.8 min.", "Its runs, timed or not, include those on the perfect crystal, and any on an element, but not those behind its hull of competing phases."]}}